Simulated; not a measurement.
{"material": "amorphous P₂Zr₂O₉ on GaN", "family": "amorphous insulators on GaN and silicon carbide", "design": {"channel": "GaN", "host": "Zr", "guest": "P", "share": 0.5, "nitrogen": 0}, "what": "one cell of amorphous P₂Zr₂O₉", "formula": "Zr16O72P16", "method": "Quenched from the melt with the learned potential PET-MAD, which also gave the vibrations, and relaxed with its cell in r²SCAN (our DFT code). The gap with vibrations is from one snapshot, so its difference from the gap at rest is noisy. A gap is at Γ. It passes over one filled level for every 20 anions, and up to as many empty ones that are spread over fewer than ten atoms. The optical permittivity is from r²SCAN in VASP.", "check_against_measurements": {"summary": "Barriers for holes were compared with 18 photoemission values from three groups, mostly of simple oxides on GaN. A change of insulator within one group's values was 0.63 eV off, against 1.03 eV for predicting no change, but among the metal oxides alone it was hardly better than predicting no change. Barriers for electrons failed the same check (1.6 eV off, no better than no change), and oxynitrides, the interface's own dipole and the other properties are unchecked.", "properties": {"barrier for holes": {"bar": "missed, with an error in a change of 0.63 eV, where 0.5 was allowed and predicting no change gives 1.03", "least_change_taken_as_resolved": "0.65 eV"}}, "failed": {"barrier for electrons": "an error in a change of 1.63 eV, against a bar of 0.50 and 1.60 for predicting no change"}}, "known_limit": "Against 12 measured cases on GaN and SiC, ten of this method's conduction edges were within about 0.8 eV, as often high as low. MgO's was about 3 eV too low, and that of an oxide of Al and Ti 1.5 eV too high. So a change in the barrier for electrons between insulators was no better than predicting none.", "caveats": ["By our own rule, a cell is partly crystallised if its cations' strongest Bragg peak is over half a perfect crystal's. Glassy ones have 0.15 to 0.4 of it, and some lie between.", "The hybrid's gaps of these glasses can miss those of real films by about 2 eV either way. Silica's is 9.9 eV against a measured 8.9 (Afanas'ev and Stesmans, 2000), and MgO's barriers on GaN are 2.3 eV for holes and 0.1 for electrons, against a measured 1.2 and 2.8 (Supardan and colleagues, 2019)."], "quench_ps": 14.1, "partly_crystallised": false, "density_g_cm3": 3.1, "optical_permittivity_zz": 2.752, "gap_ev": {"r2scan": 4.894, "hse06": 6.033, "dielectric_dependent_pbe0": 7.968, "dielectric_dependent_pbe0_with_vibrations": 7.938}, "cations": {"P": {"anions_around": 4.0, "median_bond_angstrom": 1.533}, "Zr": {"anions_around": 6.0, "median_bond_angstrom": 2.126}}, "largest_force_left_ev_angstrom": 0.046, "structure_from_learned_potential": {"lattice_angstrom": [[11.83, 0.0, 0.0], [0.0, 11.83, 0.0], [0.0, 0.0, 11.83]], "sites_fractional": [["P", 0.829, 0.8137, 0.5009], ["O", 0.1039, 0.3657, 0.9529], ["O", 0.0738, 0.4039, 0.2296], ["P", 0.2888, 0.9619, 0.6929], ["O", 0.5947, 0.4236, 0.7541], ["O", 0.3767, 0.3967, 0.6446], ["O", 0.3769, 0.3529, 0.9209], ["O", 0.6718, 0.2019, 0.6359], ["O", 0.8692, 0.7474, 0.4009], ["O", 0.8843, 0.2401, 0.3285], ["O", 0.8985, 0.7591, 0.178], ["O", 0.6761, 0.2427, 0.3844], ["O", 0.8324, 0.9053, 0.8309], ["O", 0.3302, 0.7574, 0.8533], ["Zr", 0.767, 0.6958, 0.2582], ["P", 0.5615, 0.1704, 0.4079], ["O", 0.3153, 0.0362, 0.5889], ["O", 0.4169, 0.2038, 0.0496], ["P", 0.6418, 0.6504, 0.5063], ["Zr", 0.8771, 0.0755, 0.8568], ["O", 0.8141, 0.9416, 0.4864], ["P", 0.405, 0.3321, 0.0509], ["Zr", 0.9163, 0.3388, 0.1797], ["O", 0.1682, 0.4065, 0.5988], ["O", 0.4284, 0.7512, 0.1142], ["O", 0.2379, 0.4796, 0.7873], ["O", 0.1614, 0.6201, 0.5435], ["Zr", 0.2268, 0.9657, 0.4528], ["O", 0.9348, 0.6156, 0.011], ["O", 0.858, 0.4258, 0.0485], ["O", 0.1653, 0.6109, 0.0329], ["O", 0.2695, 0.8128, 0.4557], ["Zr", 0.3591, 0.1704, 0.8762], ["P", 0.2072, 0.9275, 0.1728], ["O", 0.7277, 0.7381, 0.7757], ["O", 0.5151, 0.7092, 0.7503], ["O", 0.2805, 0.4961, 0.4366], ["O", 0.9019, 0.5, 0.2838], ["Zr", 0.0374, 0.7149, 0.1109], ["P", 0.0609, 0.2454, 0.9649], ["O", 0.4937, 0.2448, 0.4848], ["P", 0.8261, 0.5457, 0.0099], ["Zr", 0.5352, 0.3047, 0.6585], ["Zr", 0.6128, 0.9803, 0.2456], ["O", 0.9459, 0.0214, 0.994], ["O", 0.2433, 0.2691, 0.7523], ["P", 0.6049, 0.0106, 0.9496], ["O", 0.7045, 0.848, 0.265], ["O", 0.6683, 0.5761, 0.6063], ["Zr", 0.7198, 0.052, 0.597], ["Zr", 0.2368, 0.4729, 0.9634], ["P", 0.7171, 0.8603, 0.8007], ["Zr", 0.2802, 0.7404, 0.0159], ["O", 0.0626, 0.4715, 0.428], ["O", 0.0722, 0.9946, 0.496], ["O", 0.6928, 0.6068, 0.3978], ["O", 0.2784, 0.0245, 0.8051], ["O", 0.9711, 0.2226, 0.8743], ["O", 0.0914, 0.9759, 0.1464], ["O", 0.255, 0.9819, 0.2806], ["O", 0.0802, 0.6171, 0.2641], ["O", 0.5091, 0.4017, 0.0871], ["O", 0.7037, 0.7707, 0.5314], ["O", 0.7797, 0.5375, 0.8904], ["O", 0.1613, 0.1596, 0.9567], ["O", 0.1122, 0.8103, 0.9772], ["O", 0.2774, 0.9402, 0.0614], ["Zr", 0.1018, 0.9804, 0.9613], ["O", 0.1816, 0.8958, 0.6649], ["O", 0.4653, 0.1983, 0.7595], ["O", 0.0056, 0.2331, 0.0821], ["O", 0.5797, 0.6194, 0.9346], ["O", 0.7471, 0.2748, 0.1828], ["O", 0.5745, 0.6729, 0.2219], ["O", 0.6332, 0.8842, 0.9046], ["O", 0.6041, 0.0569, 0.4604], ["O", 0.0352, 0.9972, 0.8005], ["O", 0.4822, 0.8644, 0.286], ["O", 0.7383, 0.5918, 0.0989], ["O", 0.5138, 0.1325, 0.2951], ["O", 0.3953, 0.8795, 0.6997], ["O", 0.1985, 0.7954, 0.1837], ["P", 0.0314, 0.5047, 0.2986], ["Zr", 0.5247, 0.5772, 0.0723], ["O", 0.4879, 0.0404, 0.9112], ["O", 0.3824, 0.6753, 0.3078], ["O", 0.3684, 0.5825, 0.0029], ["O", 0.7021, 0.0856, 0.9079], ["P", 0.1697, 0.5002, 0.5031], ["O", 0.608, 0.9967, 0.0787], ["P", 0.2624, 0.385, 0.7014], ["P", 0.766, 0.2062, 0.29], ["Zr", 0.0008, 0.9469, 0.6408], ["P", 0.4653, 0.7458, 0.2409], ["O", 0.8757, 0.0653, 0.6708], ["O", 0.7512, 0.08, 0.2734], ["O", 0.3338, 0.6833, 0.6528], ["O", 0.5153, 0.6757, 0.4968], ["P", 0.3964, 0.749, 0.7419], ["O", 0.2982, 0.3805, 0.1062], ["O", 0.9104, 0.8016, 0.6029], ["Zr", 0.3355, 0.6632, 0.4801], ["Zr", 0.6455, 0.5798, 0.7852], ["O", 0.6649, 0.9332, 0.7047]]}, "structure_after_r2scan": {"lattice_angstrom": [[11.826, 0.293, 0.029], [0.293, 11.874, -0.115], [0.029, -0.115, 11.861]], "sites_fractional": [["P", 0.8287, 0.8088, 0.5003], ["O", 0.1048, 0.3625, 0.95], ["O", 0.0747, 0.4011, 0.2354], ["P", 0.2935, 0.9631, 0.6883], ["O", 0.5987, 0.4289, 0.7551], ["O", 0.3778, 0.4016, 0.6466], ["O", 0.3749, 0.3537, 0.9162], ["O", 0.6763, 0.203, 0.6328], ["O", 0.8704, 0.7377, 0.4015], ["O", 0.8771, 0.2324, 0.3226], ["O", 0.891, 0.7599, 0.1786], ["O", 0.6672, 0.2472, 0.3725], ["O", 0.8396, 0.9042, 0.8304], ["O", 0.3325, 0.7692, 0.854], ["Zr", 0.7654, 0.6908, 0.2586], ["P", 0.5596, 0.175, 0.406], ["O", 0.3153, 0.0316, 0.5817], ["O", 0.4195, 0.207, 0.0441], ["P", 0.646, 0.6499, 0.5094], ["Zr", 0.8734, 0.0783, 0.8622], ["O", 0.8071, 0.935, 0.4811], ["P", 0.4059, 0.3348, 0.0452], ["Zr", 0.9181, 0.3391, 0.1862], ["O", 0.1716, 0.4103, 0.5931], ["O", 0.4181, 0.7396, 0.1174], ["O", 0.2288, 0.4811, 0.7853], ["O", 0.1643, 0.6244, 0.5497], ["Zr", 0.217, 0.9619, 0.4558], ["O", 0.9387, 0.6144, 0.0106], ["O", 0.8723, 0.4249, 0.0497], ["O", 0.1642, 0.6133, 0.0327], ["O", 0.2677, 0.8093, 0.4607], ["Zr", 0.3642, 0.172, 0.8698], ["P", 0.1986, 0.9217, 0.1775], ["O", 0.7368, 0.7367, 0.7762], ["O", 0.5201, 0.7092, 0.7546], ["O", 0.2825, 0.4991, 0.4335], ["O", 0.9013, 0.5048, 0.2866], ["Zr", 0.0324, 0.7184, 0.1104], ["P", 0.061, 0.2456, 0.9649], ["O", 0.4948, 0.2505, 0.4886], ["P", 0.834, 0.5436, 0.0111], ["Zr", 0.5393, 0.3096, 0.6607], ["Zr", 0.6078, 0.9794, 0.2499], ["O", 0.9388, 0.0284, 0.0008], ["O", 0.2462, 0.2715, 0.7444], ["P", 0.6049, 0.0076, 0.9535], ["O", 0.698, 0.8452, 0.2768], ["O", 0.6768, 0.5746, 0.6068], ["Zr", 0.7209, 0.0489, 0.5965], ["Zr", 0.2312, 0.473, 0.9598], ["P", 0.7254, 0.8598, 0.8004], ["Zr", 0.2757, 0.7386, 0.0125], ["O", 0.0642, 0.4838, 0.4288], ["O", 0.0616, 0.987, 0.5049], ["O", 0.693, 0.6054, 0.3977], ["O", 0.2859, 0.0319, 0.7968], ["O", 0.9666, 0.2228, 0.8798], ["O", 0.081, 0.9723, 0.1529], ["O", 0.2449, 0.9751, 0.285], ["O", 0.0766, 0.6159, 0.2586], ["O", 0.5093, 0.4012, 0.0783], ["O", 0.7056, 0.7677, 0.5347], ["O", 0.7874, 0.533, 0.8921], ["O", 0.1606, 0.1549, 0.9535], ["O", 0.1066, 0.8116, 0.9779], ["O", 0.2684, 0.935, 0.0665], ["Zr", 0.0968, 0.9827, 0.9702], ["O", 0.187, 0.8988, 0.6669], ["O", 0.4734, 0.2019, 0.7586], ["O", 0.0124, 0.2356, 0.0852], ["O", 0.5851, 0.6194, 0.9377], ["O", 0.7463, 0.2853, 0.1772], ["O", 0.576, 0.6727, 0.2163], ["O", 0.6414, 0.883, 0.9056], ["O", 0.6115, 0.062, 0.4535], ["O", 0.0351, 0.9967, 0.8091], ["O", 0.4749, 0.8657, 0.2782], ["O", 0.7455, 0.5907, 0.1003], ["O", 0.5037, 0.1343, 0.299], ["O", 0.4004, 0.8769, 0.6944], ["O", 0.1933, 0.7908, 0.185], ["P", 0.0314, 0.5079, 0.2988], ["Zr", 0.5189, 0.5761, 0.0674], ["O", 0.4894, 0.0386, 0.9084], ["O", 0.3891, 0.676, 0.3144], ["O", 0.3662, 0.5816, 0.9876], ["O", 0.6997, 0.0831, 0.9168], ["P", 0.1726, 0.5066, 0.5023], ["O", 0.601, 0.9904, 0.0812], ["P", 0.2618, 0.3875, 0.6982], ["P", 0.7591, 0.2085, 0.2782], ["Zr", 0.0022, 0.9375, 0.6515], ["P", 0.4637, 0.7443, 0.2412], ["O", 0.874, 0.0583, 0.6734], ["O", 0.7415, 0.0852, 0.2531], ["O", 0.3386, 0.6814, 0.6584], ["O", 0.5184, 0.6777, 0.5044], ["P", 0.4003, 0.7509, 0.744], ["O", 0.2992, 0.3881, 0.1025], ["O", 0.9106, 0.8004, 0.6016], ["Zr", 0.3404, 0.6613, 0.485], ["Zr", 0.6543, 0.5811, 0.7866], ["O", 0.6709, 0.9332, 0.7061]]}, "run_times": ["r²SCAN and HSE06 on the channel's crystal in our DFT code (4 atoms): 11 s on 16 vCPUs (Intel Xeon).", "melt, quench and vibrations of the glass with PET-MAD, 6 runs (104 atoms): 822 to 900 s each on 4 vCPUs (Intel Xeon).", "r²SCAN relaxation of the glass in our DFT code, 6 runs (104 atoms): 122 to 902 s each on 16 vCPUs (AMD EPYC, Intel Xeon).", "levels of the glass in our DFT code, once with HSE06 and twice with dielectric-dependent PBE0, 6 runs (104 atoms): 188 to 591 s each on 16 vCPUs (AMD EPYC, Intel Xeon).", "melt and quench of the insulator on the channel with PET-MAD, 10 runs (281 atoms): 663 to 1,721 s each on 16 vCPUs (AMD EPYC, Intel Xeon).", "r²SCAN relaxation of the stack in our DFT code, 10 runs (371 atoms): 342 to 824 s each on 16 vCPUs (AMD EPYC, Intel Xeon)."]}